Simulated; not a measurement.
{"formula": "Pd5B", "space_group": "Cm", "property": "optical response and colour of a metal", "method": {"name": "r²SCAN", "program": "dft", "known_error": "In our tests on 21 metals, its reflectance near 633 nm missed the measured one by 4 percentage points in the median, but by 19 to 28 in copper, TiN and AuAl₂, and in an earlier test by 38 in VN."}, "notes": ["The spectrum is that of independent particles, without local fields or spin–orbit coupling. The free electrons' damping isn't calculated, but taken as 0.1 eV. The transitions between bands are smeared by 0.1 eV, and their lifetimes, which would smooth peaks and dips, are left out.", "A reflectance is a flat surface's at normal incidence, and the colour is that of its mirror reflection in daylight. They and ε are means over polarisations. The film is free-standing and has that mean ε, and the sunlight is AM1.5G. The sphere is far smaller than the wavelength, and a value for a range is a mean over photon energy.", "The lowest plasmon is taken as the first energy at which ε₁ rises through zero with an ε₂ under 2, or under 5 if that zero is sharp."], "caution": "The crystal's structure or ground state is in some doubt; see the notes after the results.", "structure": {"cell": {"a": 9.134, "b": 2.781, "c": 6.685, "beta": 104.46}, "sites": [["Pd", "2a", 0, 0, 0], ["Pd", "2a", 0.0834, 0, 0.4338], ["Pd", "2a", 0.3056, 0, 0.2043], ["Pd", "2a", 0.3909, 0, 0.6295], ["Pd", "2a", 0.6965, 0, 0.811], ["B", "2a", 0.6305, 0, 0.2151]], "relaxed_in": "r²SCAN", "starting_structure": "a calculated one from the Alexandria database"}, "values": {"unscreened_plasma_energy_of_free_electrons_eV": 4.75, "least_unscreened_plasma_energy_over_polarisations_eV": 3.92, "polarisation_of_plasmon_and_onset": "in the direction in which the crystal conducts best", "lowest_plasmon_eV": null, "interband_onset_eV": null, "reflectance_percent": {"450 nm": 58, "550 nm": 62, "633 nm": 65, "650 nm": 66}, "permittivity_at_633_nm": {"ε1": -10, "ε2": 19}, "interband_ε2": {"0.5 eV": 88, "0.75 eV": 65, "1 eV": 48, "1.25 eV": 34, "1.5 eV": 29, "2 eV": 18, "3 eV": 10, "5 eV": 5.3}, "plasmonic_quality_−ε1/ε2_at_633_nm": 0.53, "colour_CIELAB": {"L*": 83, "a*": 0, "b*": 4, "C*": 4}, "sunlight_absorbed_by_an_opaque_piece_percent": 33, "daylight_through_a_10_nm_film_percent": 24, "width_of_hyperbolic_range_eV": 0.0, "absorption_of_a_small_sphere_in_water_um2_per_um3": {"400 to 700 nm": 18, "700 to 1350 nm": 3.9}, "mean_interband_ε2_from_800_to_2500_nm": 50}, "ground_state": {"method": "r²SCAN", "program": "dft", "energy_above_hull_meV_per_atom": 78, "magnetic_order": "none"}, "notes_on_the_results": {"notes": ["The free electrons' plasma energy is 4.75 eV (5.8 along b, 4.3 at 35° from c and 3.9 at 20° from a). The plasmon is given for light polarised in the direction in which the crystal conducts best. That polarisation's ε₁ first rises through zero at 7.62 eV, but with an ε₂ of 3.1 that is too damped to count as a plasmon. With such a loss a zero counts only if its width is under a fifth of its energy, and this one's width is 4.24 eV. That polarisation has no plasmon up to 24 eV.", "For light polarised in the direction in which the crystal conducts best, the ε₂ of the transitions between bands is already over 1 at 0.3 eV, the lowest energy that is looked at, so no onset is given.", "At 633 nm, depending on the polarisation, the reflectance runs from 62 to 68%, a contrast of 6 points.", "The absorption of a small sphere of it in water has no strong, clear peak between 0.5 and 5 eV, but rises to 83 μm² per μm³ by 5 eV. The sphere's plasmon needs ε₁ near −3.5 and a small ε₂.", "From 6.42 eV to 7.42 eV, ε₁ is negative for one polarisation and positive for another, and that is the widest of several such stretches. But to count as hyperbolic it has to be larger in size than ε₂ in both, and no such range is 0.05 eV wide. Within that stretch it comes nearest at 6.96 eV, where ε is −0.32 + 3.9i at 32° from c and 0.34 + 4.1i at 18° from a.", "The remaining notes are on the crystal's structure and ground state.", "The crystal lies 78 meV per atom above another structure of this formula, one from the Materials Project in space group P2_1/c."]}, "run_times": {"this_property": ["r²SCAN single point with independent-particle optics (6 atoms, 768 k-points, 384-point k-mesh for the optics, 101 bands, k·p interpolation between the k-points): 2.6 min on 4 vCPUs (AMD EPYC)."]}}